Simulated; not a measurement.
{"formula": "Ag5ZnGa2", "space_group": "Immm", "property": "orbital make-up of the electronic states", "method": {"name": "r²SCAN, with Löwdin's projections of the states", "program": "our DFT code", "known_error": "In our tests on 61 crystals, our DFT code and VASP agreed within 0.05 eV on a centre and 1 point on a share nine times in ten, but another choice of orbitals often changes a share by 10 to 60% of itself, and typically moves a centre by 0.1 eV, or by 0.3 for an early metal's d and 0.7 for a metal's p."}, "notes": ["Our DFT code projects the states on free atoms' orbitals, made orthogonal by Löwdin's method, and our own script averages over energy, so counts and shares are approximate.", "A shell's centre is the mean energy of the middle 80% of its filled states, over all its element's atoms, and its marks are the means around their 10% and 90% points. Its count includes its share of the bonds, so a formally empty shell has one too.", "In our tests against measurement (in arXiv:1505.05245 and arXiv:2007.11150), r²SCAN put the d states of Zn and Cd 1.6 to 3.2 eV too high.", "Energies are from the Fermi level, and states are counted down to −12 eV, or −17 for Zn 3d, Ga 4s and Ga 4p. A shell may have gaps between its marks, so its centre is a mean and needn't be a level. Weight in a distant band can pull a mark far out, and the centre too.", "Densities of states are of both spins, and are converged to about 5%, except beside narrow peaks and in dips. Those at the Fermi level are averaged over about 0.1 eV, so beside a steep edge they take in its tail.", "The rest of the states lies in shells that aren't named, such as most elements' outer s, or in no orbital, as between the atoms. Most metals' empty p shells aren't projected on, so their neighbours' counts and shares take in part of that weight."], "structure": {"cell": {"a": 2.999, "b": 7.168, "c": 12.794}, "sites": [["Ag", "2a", 0, 0, 0], ["Ag", "8l", 0, 0.2187, 0.3771], ["Zn", "2d", 0.5, 0, 0.5], ["Ga", "4i", 0, 0, 0.2111]], "relaxed_in": "r²SCAN", "starting_structure": "a calculated one from the Alexandria database"}, "values": {"filled_shells": {"Ag 4d": {"electrons_per_atom": 9.8, "centre_eV": -5.29, "lower_mark_eV": -6.5, "upper_mark_eV": -4.1}, "Zn 3d": {"electrons_per_atom": 10.0, "centre_eV": -7.89, "lower_mark_eV": -8.1, "upper_mark_eV": -7.0}, "Ga 4s": {"electrons_per_atom": 1.4, "centre_eV": -6.31, "lower_mark_eV": -9.2, "upper_mark_eV": -1.4}, "Ga 4p": {"electrons_per_atom": 2.4, "centre_eV": -3.39, "lower_mark_eV": -7.2, "upper_mark_eV": -0.5}}, "states_at_the_fermi_level_per_eV_per_atom": 0.28, "mean_states_per_eV_per_atom_in_ranges_from_the_fermi_level": {"−1.5 to 0 eV": 0.28, "−0.3 to 0 eV": 0.27, "0 to 0.3 eV": 0.28, "0 to 1.5 eV": 0.29}, "shares_at_the_fermi_level_percent": {"Ga 4p": 43, "Ag 4d": 11, "Ga 4s": 9, "the rest": 37}, "states_at_the_fermi_level_per_eV_per_atom_of_its_element": {"Ag 4d": 0.051, "Zn 3d": 0.005, "Ga 4s": 0.1, "Ga 4p": 0.48}}, "ground_state": {"method": "r²SCAN", "program": "our DFT code", "energy_above_hull_meV_per_atom": 84, "magnetic_order": "none"}, "notes_on_the_results": {"notes": ["Within 1.5 eV of the Fermi level the density of states, per eV and atom and averaged over about 0.1 eV, is highest (0.33) at −1.45 eV. Within 1.5 eV of the Fermi level it is lowest (0.26) at +0.30 eV."]}, "run_times": {"this_property": ["Our DFT code, r²SCAN single point with density of states (8 atoms, 12×12×12 k-mesh, 22×22×22 k-mesh for the density of states): 94 s on 16 vCPUs (Intel Xeon)."]}}